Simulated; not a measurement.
{"material": "Pnma SrRuO₃(100) on Pm-3m FeCo(110)", "family": "joints between two conductors", "design": {"substrate": "FeCo", "film": "SrRuO3", "fit": 1}, "method": "One abrupt interface between two stoichiometric slabs in vacuum, at 0 K, with the film strained to the substrate. Indices are on the axes of each space group's standard setting. Each crystal was relaxed beforehand in r²SCAN+rVV10 in VASP. The learned potential PET-MAD ranked its faces and endings, and with D3 chose the arrangement, and but for magnetic metals and some other magnets set the film's thinning and inner displacements and each slab's far face, which DFT holds as they are. r²SCAN+rVV10 in our DFT code (PAW, 480 eV, dipole correction) relaxed up to 6 Å on each side of the interface, and the same atoms of each slab alone, for up to three pairs of endings. The values are those of the pair with the highest work of separation less the cost of its two cuts, which is the potential's less what the bare slabs gain in DFT.", "check_against_measurements": {"summary": "The works were compared with published values for 30 pairs. The 6 pairs of solid elements, whose values rest on estimated surface energies, were 0.27 J/m² off (root mean square), but the 24 of a metal on a carbide, nitride or boride, mostly measured as liquid drops and then raised by 28% (the median by which the solid metals' calculated surface energies exceed their liquids' measured surface tensions), were 1.3 J/m² too high on average, and their differences hardly beat predicting none (1.15 against 1.26 J/m²). The work functions of 41 faces, nearly all of elements, were 0.31 eV off, and 0.11 eV too low on average. Works between other compounds, and the distance, are unchecked. About a fifth of the library was added after this comparison: most of its magnets, ordered alloys and semimetals, every crystal of over 24 atoms, and those with Pr, Nd or a noble gas.", "properties": {"work of separation": {"bar": "missed, with an error in a change of 1.18 J/m², against a bar of 0.45 and 1.44 for predicting no change", "least_change_taken_as_resolved": "1.45 J/m²"}, "contact potential": {"bar": "missed, with an error in a change of 0.41 eV, against a bar of 0.30 and 0.82 for predicting no change", "least_change_taken_as_resolved": "0.45 eV"}}}, "warnings": ["Nothing tests how far the two crystals would react in time, or whether this interface could be grown. Other faces, endings or oxygen contents can give very different values."], "substrate": {"formula": "FeCo", "space_group": "Pm-3m", "lattice_lengths_A": [2.828, 2.828, 2.828], "face": "(110)", "cells_in_the_ending": 1, "outer_planes_before_relaxing": "FeCo, FeCo at 2.0 Å", "on_the_relaxed_bare_face": "each element's outermost atom lies at a depth of 0.0 Å for Fe and 0.1 Å for Co", "bare_work_function_eV": 5.02}, "film": {"formula": "SrRuO3", "space_group": "Pnma", "lattice_lengths_A": [5.531, 7.848, 5.568], "face": "(100)", "cells_in_the_ending": 1, "outer_planes_before_relaxing": "O₂, Sr₂Ru₂O₂ at 1.2 Å, O₂ at 2.4 Å, O₂ at 2.8 Å", "on_the_relaxed_bare_face": "each element's outermost atom lies at a depth of 0.0 Å for O, 1.0 Å for Sr and 1.0 Å for Ru", "note": "The lattice lengths are the unstrained crystal's, and the bare levels the strained film's.", "bare_work_function_eV": 4.89}, "fit": "1 cell of SrRuO₃(100) on 4 of FeCo(110), with [001] along [001], in 45.2 Å² and 98 atoms; the film is strained by +1.9% and +1.6% in the plane and −1.9% along its normal", "values": {"work_of_separation_J_per_m2": 2.57, "shortest_distance_across_A": 1.92, "contact_potential_eV": -0.12}, "standard_errors": {"work_of_separation_J_per_m2": 0.01, "contact_potential_eV": 0.01}, "definitions": {"work_of_separation_J_per_m2": "The energy to part the interface into two relaxed slabs, with the film still strained.", "shortest_distance_across_A": "The shortest distance between an atom of the substrate and one of the film.", "contact_potential_eV": "The film's work function less the substrate's, on the bare faces that join.", "standard_errors": "Rough allowances for tied endings, a field in a slab, charge in r²SCAN's bands or a semimetal's gap on the k-mesh. They aren't statistical, and leave out the method's own error."}, "search": ["the learned potential PET-MAD, with D3's dispersion, relaxed 30 placings of 3 pairs of endings, and has a work of separation of 3.38 J/m² for this one", "FeCo ends, before relaxing and in one cell of its face, in FeCo, FeCo at 2.0 Å", "SrRuO₃ ends, before relaxing and in one cell of its face, in O₂, Sr₂Ru₂O₂ at 1.2 Å, O₂ at 2.4 Å, O₂ at 2.8 Å", "the potential has no spin, and was given Cr in place of Fe and Ni in place of Co", "in the search, ferromagnetic FeCo kept its bulk's structure throughout", "in the search, ferromagnetic SrRuO₃ kept its bulk's structure throughout"], "other_endings": ["in the same DFT with SrRuO₃ ending in O, O at 0.3 Å, Sr₂Ru₂O₂ at 1.5 Å, O₂ at 2.8 Å (the cut goes through a plane of O₂, and leaves it partly filled, with O), which ranks 0.13 J/m² behind: contact potential −0.10 eV and work of separation 2.55 J/m², with a bare work function of 4.92 eV for SrRuO₃ and O–Fe nearest across (its joined cell's furthest atom, of Sr, moved 0.28 Å)", "in the same DFT with SrRuO₃ ending in SrRu₂O₂, O₂ at 1.2 Å, O₂ at 1.6 Å, Sr₂Ru₂O₂ at 2.8 Å (the cut goes through a plane of Sr₂Ru₂O₂, and leaves it partly filled, with SrRu₂O₂), which ranks 0.27 J/m² behind: contact potential −1.45 eV and work of separation 2.55 J/m², with a bare work function of 3.57 eV for SrRuO₃ and O–Fe nearest across (its joined cell's furthest atom, of Ru, moved 0.32 Å)", "another pair of endings ties with the first, in this ranking or in the potential's alone, so its values could have come first"], "bonding": "shortest distance across 1.92 Å (O–Fe, the film's atom first); contacts within 1.17 times their covalent radii and 0.7 Å of both atoms' shortest: O–Fe 8.8 per nm² at 1.92–2.05 Å, O–Co 4.4 per nm² at 2.11–2.22 Å, Ru–Fe 4.4 per nm² at 2.51–2.52 Å, Ru–Co 4.4 per nm² at 3.00–3.13 Å, Sr–Co 2.2 per nm² at 3.01 Å", "structure": {"cell_A": [[5.656, 0.0, 0.0], [0.0, 7.999, 0.0], [0.0, 0.0, 38.4]], "symbols": "Fe Co Fe Co Fe Co Fe Co Fe Co Fe Co Fe Co Fe Co Fe Co Fe Co Fe Co Fe Co Fe Co Fe Co Fe Co Fe Co Fe Co Fe Co Fe Co Fe Co Fe Co Fe Co Fe Co Fe Co O O Sr O Ru Ru O Sr O O O O Sr O Ru Ru O Sr O O O O Sr O Ru Ru O Sr O O O O Sr O Ru Ru O Sr O O O O Sr O Ru Ru O Sr O O", "substrate_atoms": 48, "positions_from_the_learned_potential_A": [[0.0, 2.0, 6.91], [1.41, 0.0, 6.91], [0.0, 0.0, 8.91], [1.41, 2.0, 8.91], [0.0, 2.0, 10.91], [1.41, 0.0, 10.91], [0.0, 0.0, 12.91], [1.41, 2.0, 12.91], [0.0, 2.0, 14.91], [1.41, 0.0, 14.91], [0.0, 0.0, 16.91], [1.41, 2.0, 16.91], [0.0, 6.0, 6.91], [1.41, 4.0, 6.91], [0.0, 4.0, 8.91], [1.41, 6.0, 8.91], [0.0, 6.0, 10.91], [1.41, 4.0, 10.91], [0.0, 4.0, 12.91], [1.41, 6.0, 12.91], [0.0, 6.0, 14.91], [1.41, 4.0, 14.91], [0.0, 4.0, 16.91], [1.41, 6.0, 16.91], [2.83, 2.0, 6.91], [4.24, 0.0, 6.91], [2.83, 0.0, 8.91], [4.24, 2.0, 8.91], [2.83, 2.0, 10.91], [4.24, 0.0, 10.91], [2.83, 0.0, 12.91], [4.24, 2.0, 12.91], [2.83, 2.0, 14.91], [4.24, 0.0, 14.91], [2.83, 0.0, 16.91], [4.24, 2.0, 16.91], [2.83, 6.0, 6.91], [4.24, 4.0, 6.91], [2.83, 4.0, 8.91], [4.24, 6.0, 8.91], [2.83, 6.0, 10.91], [4.24, 4.0, 10.91], [2.83, 4.0, 12.91], [4.24, 6.0, 12.91], [2.83, 6.0, 14.91], [4.24, 4.0, 14.91], [2.83, 4.0, 16.91], [4.24, 6.0, 16.91], [3.89, 4.1, 31.49], [3.89, 0.56, 31.49], [2.62, 6.33, 30.41], [0.12, 2.33, 30.31], [5.47, 0.33, 30.29], [5.47, 4.33, 30.29], [5.15, 6.33, 30.27], [2.66, 2.33, 30.17], [1.39, 4.56, 29.09], [1.39, 0.1, 29.09], [4.22, 4.1, 28.78], [4.22, 0.56, 28.78], [5.48, 6.33, 27.7], [2.33, 2.33, 27.6], [2.64, 0.33, 27.58], [2.64, 4.33, 27.58], [2.95, 6.33, 27.56], [5.45, 2.33, 27.46], [1.06, 4.56, 26.38], [1.06, 0.1, 26.38], [3.89, 4.1, 26.06], [3.89, 0.56, 26.06], [2.62, 6.33, 24.99], [0.12, 2.33, 24.89], [5.47, 0.33, 24.87], [5.47, 4.33, 24.87], [5.15, 6.33, 24.85], [2.66, 2.33, 24.75], [1.39, 4.56, 23.67], [1.39, 0.1, 23.67], [4.22, 4.1, 23.35], [4.22, 0.56, 23.35], [5.48, 6.33, 22.28], [2.33, 2.33, 22.17], [2.64, 0.33, 22.15], [2.64, 4.33, 22.15], [2.95, 6.33, 22.13], [5.45, 2.33, 22.03], [1.06, 4.56, 20.96], [1.06, 0.1, 20.96], [3.89, 4.1, 20.64], [3.89, 0.56, 20.64], [2.62, 6.33, 19.56], [0.12, 2.33, 19.46], [5.47, 0.33, 19.44], [5.47, 4.33, 19.44], [5.15, 6.33, 19.42], [2.66, 2.33, 19.32], [1.39, 4.56, 18.24], [1.39, 0.1, 18.24]], "relaxed_positions_A": [[0.0, 2.0, 6.91], [1.41, 0.0, 6.91], [0.0, 0.0, 8.91], [1.41, 2.0, 8.91], [0.0, 2.0, 10.91], [1.41, 0.0, 10.91], [0.0, -0.0, 12.9], [1.42, 2.0, 12.9], [-0.01, 2.0, 14.89], [1.43, -0.01, 14.88], [-0.03, 0.01, 16.78], [1.4, 1.97, 16.8], [0.0, 6.0, 6.91], [1.41, 4.0, 6.91], [0.0, 4.0, 8.91], [1.41, 6.0, 8.91], [0.0, 6.0, 10.91], [1.41, 4.0, 10.91], [0.0, 4.0, 12.9], [1.42, 6.0, 12.92], [-0.02, 6.0, 14.92], [1.44, 4.0, 14.88], [-0.02, 3.98, 16.78], [1.41, 5.98, 16.83], [2.83, 2.0, 6.91], [4.24, 0.0, 6.91], [2.83, 0.0, 8.91], [4.24, 2.0, 8.91], [2.83, 2.0, 10.91], [4.24, 0.0, 10.91], [2.83, -0.0, 12.89], [4.24, 2.0, 12.9], [2.84, 2.0, 14.93], [4.22, -0.01, 14.9], [2.86, 0.01, 16.97], [4.25, 2.01, 16.93], [2.83, 6.0, 6.91], [4.24, 4.0, 6.91], [2.83, 4.0, 8.91], [4.24, 6.0, 8.91], [2.83, 6.0, 10.91], [4.24, 4.0, 10.91], [2.83, 4.0, 12.9], [4.24, 6.0, 12.91], [2.84, 6.0, 14.95], [4.22, 4.01, 14.9], [2.86, 4.0, 16.99], [4.28, 6.02, 17.08], [3.54, 3.88, 31.57], [3.54, 0.34, 31.57], [2.27, 6.11, 30.49], [-0.22, 2.11, 30.39], [5.12, 0.11, 30.37], [5.12, 4.11, 30.37], [4.81, 6.11, 30.35], [2.31, 2.11, 30.25], [1.04, 4.34, 29.17], [1.04, -0.12, 29.17], [3.87, 3.88, 28.85], [3.87, 0.34, 28.85], [5.14, 6.11, 27.78], [1.98, 2.11, 27.68], [2.29, 0.11, 27.66], [2.29, 4.11, 27.66], [2.6, 6.11, 27.64], [5.1, 2.11, 27.53], [0.71, 4.34, 26.46], [0.71, -0.12, 26.46], [3.54, 3.88, 26.14], [3.54, 0.34, 26.14], [2.27, 6.11, 25.06], [-0.22, 2.11, 24.96], [5.12, 0.11, 24.94], [5.12, 4.11, 24.94], [4.81, 6.11, 24.92], [2.31, 2.11, 24.82], [1.09, 4.3, 23.8], [1.09, -0.08, 23.8], [3.9, 3.91, 23.39], [3.9, 0.31, 23.38], [5.07, 6.11, 22.29], [2.01, 2.11, 22.23], [2.25, 0.09, 22.23], [2.25, 4.13, 22.23], [2.54, 6.11, 22.28], [5.07, 2.12, 22.08], [0.7, 4.3, 21.07], [0.7, -0.08, 21.07], [3.42, 4.02, 20.58], [3.42, 0.2, 20.57], [2.1, 6.12, 19.78], [-0.49, 2.11, 19.49], [4.91, 0.15, 19.19], [4.9, 4.08, 19.18], [4.76, 6.1, 19.12], [2.07, 2.12, 19.73], [1.23, 4.25, 18.21], [1.24, 0.13, 18.2]], "largest_force_eV_per_A": 0.064}, "run_times": ["structure search with the learned potential PET-MAD and D3 (98 atoms): 154 s on 16 vCPUs (AMD EPYC).", "r²SCAN+rVV10 relaxation of a slab in our DFT code, 8 runs (48 to 98 atoms): 183 to 2,238 s each on 16 vCPUs (AMD EPYC, Intel Xeon).", "r²SCAN+rVV10 single point of a slab in our DFT code, 7 runs (48 to 98 atoms): 52 to 801 s each on 16 vCPUs (AMD EPYC, Intel Xeon)."]}